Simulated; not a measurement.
{"formula": "Sc5Ni2Sn", "space_group": "I4/mcm", "property": "magnetic ground state among collinear orders", "method": {"name": "r²SCAN", "program": "dft", "known_error": "On metals with no moment on V to Ni or in an f shell in our tests, it told rightly whether a magnet has a net moment or is an antiferromagnet in 4 of 7, gave moments to 7 of 18 that have no magnetic order, and made weak magnets' moments several times too large. Its competing phases and elements may have used any of our builds. Put on one zero, their energies agreed within 0.13 meV per atom in nine of ten, but about one magnetic run in fifty ended in another state."}, "notes": ["The moments are spins alone, and a site's is that within a sphere whose radius is about 0.4 of its atom's shortest bond.", "A label such as Sc1 counts that element's sites, in the structure's order.", "The values with spin–orbit coupling rest on a further run, with no atom moved and the spins started along c. All the others leave it out.", "The polarisation is averaged over about 0.1 eV."], "caution": "Some of these results are doubtful; see the notes after them.", "structure": {"cell": {"a": 7.191, "c": 12.427}, "sites": [["Sc", "4c", 0, 0, 0], ["Sc", "16l", 0.159, 0.659, 0.1342], ["Ni", "8h", 0.3713, 0.8713, 0], ["Sn", "4a", 0, 0, 0.25]], "relaxed_in": "r²SCAN", "starting_structure": "a calculated one from the Alexandria database"}, "values": {"magnetic_order": "ferromagnetic", "kind_of_order_is_decided_in_this_method": false, "net_moment_μB_per_formula_unit": 0.33, "magnetisation_T": 0.024, "site_moments_μB": {"Sc1": 0.09, "Sc2": 0.04, "Ni": -0.05}, "spin_polarisation_at_fermi_level_percent": 19, "with_spin_orbit": {"net_spin_moment_μB_per_formula_unit": 0.44}, "without_it_on_the_same_k_points": {"net_spin_moment_μB_per_formula_unit": 0.44}, "list_of_orders": [{"order": "weak moments", "energy_meV_per_magnetic_atom": -1.8}, {"order": "parallel spins", "energy_meV_per_magnetic_atom": -1.8}, {"order": "no moments", "energy_meV_per_magnetic_atom": 11.9}]}, "ground_state": {"method": "r²SCAN", "program": "dft", "energy_above_hull_meV_per_atom": 31}, "notes_on_the_results": {"notes": ["By their coarse meshes of k-points, the list's energies can be several meV off.", "The magnetic order is undecided, since the lowest states are too close to rank with confidence. One of them has a net moment of 0.8 μB per formula unit, and the values are for another. DFT often gives a metal weak moments that the real one lacks, so this one's may not be real.", "This is the lowest state found from eight collinear starts. The list's distances and energies, per magnetic atom, are from rougher runs with fewer k-points, on the structure relaxed from parallel spins. With the full k-points, and relaxed only where that promised a gain, the best other state, which has no moments, lies 14.8 meV per magnetic atom higher. Most of the moment lies outside the spheres of the atoms that count as magnetic, so these energies aren't couplings between those atoms' spins. The atoms that count as magnetic here are 1/5 of the Sc."]}}